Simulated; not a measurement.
{"formula": "Ti2RhIr", "space_group": "Cmcm", "property": "optical response and colour of a metal", "method": {"name": "r²SCAN", "program": "dft", "known_error": "In our tests on 21 metals, its reflectance near 633 nm missed the measured one by 4 percentage points in the median, but by 19 to 28 in copper, TiN and AuAl₂, and in an earlier test by 38 in VN."}, "notes": ["The spectrum is that of independent particles, without local fields or spin–orbit coupling. The free electrons' damping isn't calculated, but taken as 0.1 eV. The transitions between bands are smeared by 0.1 eV, and their lifetimes, which would smooth peaks and dips, are left out.", "A reflectance is a flat surface's at normal incidence, and the colour is that of its mirror reflection in daylight. They and ε are means over polarisations. The film is free-standing and has that mean ε, and the sunlight is AM1.5G. The sphere is far smaller than the wavelength, and a value for a range is a mean over photon energy. The dip is the lowest clear local minimum from 390 to 750 nm, and its place is only rough.", "The lowest plasmon is taken as the first energy at which ε₁ rises through zero with an ε₂ under 2, or under 5 if that zero is sharp. The strongest peak of energy loss can lie far higher. Over 8 eV ε₁ often grazes zero, so the plasmon can be many eV wide, and another zero could have counted. Its energy hasn't been tested against measurement."], "values": {"unscreened_plasma_energy_of_free_electrons_eV": 2.4, "least_unscreened_plasma_energy_over_polarisations_eV": 1.34, "polarisation_of_plasmon_and_onset": "along a", "lowest_plasmon_eV": 12.34, "interband_onset_eV": null, "reflectance_percent": {"450 nm": 54, "550 nm": 52, "633 nm": 53, "650 nm": 54}, "permittivity_at_633_nm": {"ε1": 7.6, "ε2": 24}, "dip_in_reflectance": {"wavelength_nm": 520, "reflectance_percent": 50}, "interband_ε2": {"0.5 eV": 39, "0.75 eV": 44, "1 eV": 38, "1.25 eV": 34, "1.5 eV": 36, "2 eV": 24, "3 eV": 26, "5 eV": 14}, "colour_CIELAB": {"L*": 77, "a*": 2, "b*": -2, "C*": 3}, "sunlight_absorbed_by_an_opaque_piece_percent": 44, "daylight_through_a_10_nm_film_percent": 19, "width_of_hyperbolic_range_eV": 0.0, "absorption_of_a_small_sphere_in_water_um2_per_um3": {"400 to 700 nm": 8.6, "700 to 1350 nm": 3.4}, "mean_interband_ε2_from_800_to_2500_nm": 38}, "structure": {"cell": {"a": 3.034, "b": 18.934, "c": 4.246}, "sites": [["Ti", "4c", 0, 0.0594, 0.25], ["Ti", "4c", 0, 0.8024, 0.25], ["Rh", "4c", 0, 0.4436, 0.25], ["Ir", "4c", 0, 0.6681, 0.25]], "relaxed_in": "r²SCAN", "starting_structure": "a guess, made by putting other elements into another crystal's structure, and relaxing or resizing it with learned potentials"}, "ground_state": {"method": "r²SCAN", "program": "dft", "energy_above_hull_meV_per_atom": 0, "magnetic_order": "none"}, "notes_on_the_results": {"notes": ["The free electrons' plasma energy is 2.40 eV (3.1 along a, 1.3 along b and 2.4 along c). The plasmon is given for light polarised along a, where the crystal conducts best. That polarisation's ε₁ first rises through zero at 0.83 eV, but with an ε₂ of 33 that is too damped to count as a plasmon. The lowest zero that is sharp, or has little loss, is the plasmon at 12.34 eV.", "For light polarised along a, the ε₂ of the transitions between bands is already over 1 at 0.3 eV, the lowest energy that is looked at, so no onset is given. A clear window, in which it stays under 1 just above the plasmon, is looked for only where the plasmon lies under 5 eV.", "The absorption of a small sphere of it in water has no strong, clear peak between 0.5 and 5 eV, but rises to 35 μm² per μm³ by 5 eV. The sphere's plasmon needs ε₁ near −3.5 and a small ε₂.", "From 0.3 eV, the lowest energy that is looked at, to 0.83 eV, ε₁ is negative for one polarisation and positive for another, and that is the widest of several such stretches. But to count as hyperbolic it has to be larger in size than ε₂ in both, and no such range is 0.05 eV wide. Within that stretch it comes nearest at 0.36 eV, where ε is −74 + 95i along a, 51 + 43i along b and 13 + 45i along c."]}, "run_times": {"this_property": ["r²SCAN single point with independent-particle optics (8 atoms, 450 k-points, 225-point k-mesh for the optics, 138 bands, k·p interpolation between the k-points): 1.7 min on 4 vCPUs (AMD EPYC)."]}}